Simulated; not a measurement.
{"formula": "Ba2PtO3", "space_group": "Immm", "property": "Seebeck coefficient against doping and temperature", "of": {"carriers": "holes"}, "method": {"name": "Boltzmann equation at a constant relaxation time, on r²SCAN's bands with spin–orbit coupling", "program": "The DFT code and BoltzTraP2 26.3.1", "known_error": "In our tests on 18 doped crystals with gaps under 1 eV in r²SCAN, it missed 76 measured coefficients by 24 μV/K in the median, and nine in ten by under 100."}, "notes": ["BoltzTraP2 interpolated the bands from 747 k-points that symmetry leaves distinct, and misses further points near the edges by about 1 meV.", "The undoped values hang on the gap, and the coefficient above all on the assumption that electrons and holes have the same relaxation time. At 300 K they hold only for a perfect crystal, since a real one's defects can outnumber so few carriers.", "Each mass is that of one parabolic band with as many holes and the same conductivity or Seebeck coefficient. Those are of the holes alone, and count the undoped crystal's own among them.", "While one sign of carrier conducts, the coefficient depends on how the relaxation time changes with energy, and not on its length. The second set of values has scattering in proportion to the density of states, which in doped crystals missed measurements by more, nearly always falling short, and sometimes had the wrong sign.", "Doping only moves the Fermi level in the static crystal's bands, which is crude at 10²¹ per cm³. Phonon drag and polarons are left out, and whether the crystal can be so doped or so heated isn't calculated."], "caution": "Some of these results are doubtful; see the notes after them.", "values": {"net_doping_per_cm3": [1e+18, 1e+19, 1e+20, 1e+21], "seebeck_coefficient_microvolt_per_K": {"300 K": [620, 437, 241, 78], "600 K": [-273, -13, 304, 138], "900 K": [-227, -204, 79, 167]}, "seebeck_coefficient_with_scattering_by_density_of_states_microvolt_per_K": {"300 K": [578, 413, 219, 43], "600 K": [-348, -171, 261, 112], "900 K": [-290, -280, -62, 149]}, "seebeck_coefficient_by_axis_microvolt_per_K": {"a": {"300 K": [621, 424, 226, 37], "600 K": [230, 358, 273, 75], "900 K": [118, 147, 247, 104]}, "b": {"300 K": [621, 440, 244, 83], "600 K": [-293, -40, 309, 145], "900 K": [-237, -216, 68, 173]}, "c": {"300 K": [459, 329, 129, 26], "600 K": [-415, -392, 122, 94], "900 K": [-296, -300, -266, 160]}}, "conductivity_over_relaxation_time_1e18_per_ohm_m_s": {"300 K": [0.018, 0.18, 1.8, 16], "600 K": [0.48, 0.4, 1.6, 15], "900 K": [3.0, 2.8, 2.5, 14]}, "conductivity_over_relaxation_time_by_axis_1e18_per_ohm_m_s": {"a": {"300 K": [0.0085, 0.085, 0.83, 5.7], "600 K": [0.058, 0.089, 0.61, 4.3], "900 K": [0.28, 0.29, 0.54, 3.3]}, "b": {"300 K": [0.045, 0.44, 4.4, 41], "600 K": [1.4, 1.1, 4.3, 41], "900 K": [8.6, 8.0, 7.0, 40]}, "c": {"300 K": [0.00031, 0.0029, 0.022, 0.038], "600 K": [0.02, 0.011, 0.011, 0.043], "900 K": [0.09, 0.081, 0.038, 0.05]}}, "undoped_seebeck_coefficient_microvolt_per_K": {"300 K": -470, "600 K": -296, "900 K": -229}, "undoped_seebeck_coefficient_with_scattering_by_density_of_states_microvolt_per_K": {"300 K": -603, "600 K": -360, "900 K": -291}, "undoped_seebeck_coefficient_by_axis_microvolt_per_K": {"a": {"300 K": 479, "600 K": 203, "900 K": 115}, "b": {"300 K": -510, "600 K": -314, "900 K": -240}, "c": {"300 K": -716, "600 K": -414, "900 K": -295}}, "undoped_conductivity_over_relaxation_time_1e18_per_ohm_m_s": {"300 K": 0.0041, "600 K": 0.5, "900 K": 3.0}, "undoped_conductivity_over_relaxation_time_by_axis_1e18_per_ohm_m_s": {"a": {"300 K": 0.00054, "600 K": 0.056, "900 K": 0.27}, "b": {"300 K": 0.011, "600 K": 1.4, "900 K": 8.7}, "c": {"300 K": 0.00028, "600 K": 0.021, "900 K": 0.091}}, "undoped_carriers_of_each_sign_per_cm3": {"300 K": 4.7e+16, "600 K": 6.1e+18, "900 K": 3.9e+19}, "fermi_level_below_the_valence_band_top_eV": {"300 K": [-0.13, -0.07, -0.01, 0.11], "600 K": [-0.22, -0.18, -0.07, 0.09], "900 K": [-0.23, -0.22, -0.14, 0.06]}, "conductivity_mass_in_electron_masses": {"300 K": [1.6, 1.6, 1.6, 1.8], "600 K": [1.7, 1.7, 1.8, 1.9], "900 K": [1.9, 1.9, 1.9, 2.0]}, "seebeck_mass_in_electron_masses": {"300 K": [3.0, 3.0, 2.9, 2.7], "600 K": [2.8, 2.8, 2.8, 2.7], "900 K": [2.6, 2.6, 2.6, 2.5]}, "highest_power_factor_over_relaxation_time_1e10_W_per_m_K2_s": {"300 K": 12, "600 K": 29, "900 K": 40}, "doping_at_that_power_factor_per_cm3": {"300 K": 3e+20, "600 K": 9e+20, "900 K": 1e+21}, "seebeck_coefficient_at_that_power_factor_microvolt_per_K": {"300 K": 162, "600 K": 148, "900 K": 167}, "gap_of_these_bands_eV": 0.4}, "structure": {"cell": {"a": 3.903, "b": 4.079, "c": 13.294}, "sites": [["Ba", "4i", 0, 0, 0.3548], ["Pt", "2a", 0, 0, 0], ["O", "2d", 0.5, 0, 0.5], ["O", "4i", 0, 0, 0.1554]], "relaxed_in": "r²SCAN", "starting_structure": "a calculated one, made by putting other elements into a structure from the Materials Project or the Crystallography Open Database and relaxing it with the learned potential PET-OMat"}, "ground_state": {"method": "r²SCAN", "program": "dft", "energy_above_hull_meV_per_atom": 0, "magnetic_order": "none"}, "notes_on_the_results": {"notes": ["The undoped crystal's own electrons and holes change the coefficient by 10 μV/K or more up to 10¹⁸ per cm³ at 300 K, up to 10²⁰ at 600 K and up to 10²⁰ at 900 K, and the second set's often at heavier doping and lower temperature too. Those values, of which some even have their sign reversed, hang on the gap, and on giving electrons and holes the same relaxation time. r²SCAN usually makes a gap too narrow. HSE06 gives these bands a gap of 1.71 eV.", "The bands have a gap of 0.40 eV, against a gap of 0.38 eV without spin–orbit coupling.", "Within 0.3 eV of their top, the valence bands have maxima at the zone-boundary point k = (0.5, 0.5, 0) (one valley). Here k is in the reciprocal axes of the conventional cell. Valleys with a barrier of under 15 meV between them count as one.", "The values without an axis are for grains of all orientations side by side. It can conduct under 5% as well along a and along c as it does at best, so the coefficient there is of little use, and a few carriers of the other sign can set it.", "The highest power factor is sought among the dopings of 10¹⁷ to 10²¹ per cm³ that give the coefficient the carriers' own sign, and leave the Fermi level within 0.5 eV of the gap. At 900 K it is still rising at one of those limits.", "The remaining notes are on the crystal's structure and ground state.", "In r²SCAN, a gap as narrow as this crystal's is often half the real one, or less."]}, "run_times": {"this_property": ["r²SCAN+SOC single point with band energies, 4 runs (6 atoms, 200 k-points): from 13 s (bands at 73 k-points) to 21 s (bands at 250 k-points) on 16 vCPUs (AMD EPYC), summing to 65 s.", "BoltzTraP2, band interpolation and Boltzmann transport (6 atoms, 4 bands, 747 irreducible k-points): 44 s on 4 vCPUs (AMD EPYC).", "BoltzTraP2, band interpolation and search for valleys (6 atoms, 4 bands, 747 irreducible k-points): 30 s on 4 vCPUs (AMD EPYC).", "Together these used 22 vCPU-minutes."]}}